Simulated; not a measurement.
{"formula": "Na2ThGeSe4", "space_group": "P2/m", "property": "refractive index and optical absorption", "method": {"name": "r²SCAN+rVV10 by independent particles, moved to HSE06's gap, without excitons, local fields, phonons or spin–orbit coupling", "program": "dft", "known_error": "In our tests on 54 crystals with direct gaps over 1.2 eV, it missed the refractive index measured below the gap by 3% on average, while Abbe numbers were about a quarter too high, and absorption near the edge was often only half the measured."}, "notes": ["The onsets share the error of HSE06's gap. In our tests on 150 semiconductors to which it gave 1 to 4 eV, HSE06 missed the measured gap by 0.3 eV on average, and was up to about 1 eV too narrow in ionic ones.", "Coordinates of k are in the reciprocal axes of the conventional cell.", "The remaining notes are on the crystal's structure and ground state.", "The gap in r²SCAN+rVV10 is typically 20 to 30% too narrow, by our tests."], "structure": {"cell": {"a": 7.205, "b": 4.203, "c": 7.196, "beta": 109.15}, "sites": [["Na", "1a", 0, 0, 0], ["Na", "1e", 0.5, 0.5, 0], ["Th", "1f", 0, 0.5, 0.5], ["Ge", "1g", 0.5, 0, 0.5], ["Se", "2m", 0.2498, 0, 0.7358], ["Se", "2n", 0.2587, 0.5, 0.2704]], "relaxed_in": "r²SCAN+rVV10", "starting_structure": "a calculated one from the Alexandria database"}, "values": {"refractive_index_at_long_wavelengths": 2.73, "electronic_permittivity": 7.45, "refractive_index_at_589_nm": 3.05, "refractive_index_at_589_nm_by_polarisation": {"nearly perpendicular to the ab plane": 2.74, "along b": 3.16, "at 4° from a": 3.21}, "birefringence_at_long_wavelengths": 0.311, "birefringence_at_589_nm": 0.471, "abbe_number": null, "onset_of_direct_absorption_at_1_per_μm_eV": 2.64, "onset_above_band_gap_eV": 0.78, "onset_of_direct_absorption_at_10_per_μm_eV": 3.01, "direct_absorption_at_589_nm_per_μm": 0, "efficiency_of_an_ideal_solar_cell_0.5_μm_thick_by_direct_absorption_percent": 7.5}, "ground_state": {"method": "r²SCAN+rVV10", "program": "dft", "energy_above_hull_meV_per_atom": 56, "magnetic_order": "none"}, "notes_on_the_results": {"notes": ["Every transition is moved up by 0.30 eV, which makes the least direct gap 2.16 eV, as in HSE06. The band gap in HSE06 is 1.86 eV, and without phonons nothing is absorbed between the two.", "The transition across r²SCAN+rVV10's least direct gap, at the zone-boundary point k = (0.5, 0, −0.5), is weak: its Kane energy 2|p|²/m is 0.01 eV, as a mean over polarisations. The first transition at that point whose mean Kane energy is 1 eV or more lies 1.00 eV higher.", "Direct absorption that is under 1 per μm, but can still matter in a thick piece, begins at the least direct gap of 2.16 eV.", "Some polarisation reaches 1 per μm at 2.55 eV, and at 2.96 eV all of them do, a spread of 0.41 eV. The first polarisation lies at 32° from c and the last at 7° from c, 38° apart.", "Up to 9 eV, the mean ε₂, smoothed by 0.1 eV, has peaks of 13 at 4.2 eV and 6.0 at 7.5 eV.", "The mean index rises by 0.3556 from 656 to 486 nm, for an Abbe number of 5.8, which doesn't count, since the crystal absorbs at or near those wavelengths.", "Sunlight (AM1.5G) offers 18.0 mA/cm² above the band gap of 1.86 eV, of which a film 500 nm thick on a mirror, with no reflection at its front, absorbs 5.3 by direct transitions. With only the radiative loss of a perfect absorber with that gap, a film's efficiency would be 7.5%. With so indirect a gap a real film also absorbs with a phonon's help, as silicon does, and could be far more efficient."]}, "run_times": {"this_property": ["HSE06 single point with band energies (8 atoms, 48 k-points, bands at 5 k-points): 29 s on 16 vCPUs (Intel Xeon).", "r²SCAN+rVV10 single point with independent-particle optics (8 atoms, 80 k-points, 104 bands, k·p interpolation between the k-points): 55 s on 4 vCPUs (Intel Xeon).", "r²SCAN+rVV10 single point with independent-particle optics (8 atoms, 80 k-points, 1 k-point for the optics, 27 empty bands): 25 s on 4 vCPUs (Intel Xeon).", "Together these used 13 vCPU-minutes."]}}